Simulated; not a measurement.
{"material": "amorphous Zn₅₂In₂₉Si₁₉ oxide", "nominal_atomic_percent": {"In": 12.42, "O": 57.17, "Si": 8.14, "Zn": 22.27}, "how_its_cells_were_made": "The learned potential PET-MAD-S 1.6 cooled 6 melts of about 98 atoms (starting temperature 3500 to 3900 K) at 78 to 85 K/ps, with its pressure corrected to DFT's, to 45% of their starting temperature, and then to 300 K in a few ps. VASP, in r²SCAN+rVV10 without spin, then relaxed each glass's atoms and volume at 0 K. Springs kept the hot anions from pairing. So fast a quench leaves more disorder than a real glass has, and the composition may really crystallise or unmix.", "cell": "Number 5 of 6. One cell's values scatter about the glass's.", "atoms_in_the_cell": {"In": 12, "O": 56, "Si": 8, "Zn": 22}, "structure": {"method": "A learned potential's quench, last relaxed in r²SCAN+rVV10 by our DFT code.", "cubic_cell_side_angstrom": 10.651, "positions_angstrom": {"In": [[8.38, 0.41, 4.08], [0.76, 5.91, 4.4], [4.0, 5.74, 9.04], [1.09, 7.84, 1.41], [9.0, 5.65, 1.46], [1.56, 0.17, 6.08], [3.46, 8.25, 4.68], [5.19, 0.23, 2.23], [1.52, 4.25, 0.57], [10.59, 0.36, 8.79], [2.71, 2.69, 8.03], [4.63, 7.69, 1.4]], "O": [[5.85, 4.46, 5.03], [6.38, 7.4, 8.65], [9.9, 1.39, 2.93], [2.01, 6.97, 5.97], [3.5, 9.94, 5.93], [8.23, 8.93, 9.71], [8.13, 5.1, 6.04], [9.88, 7.3, 4.71], [8.05, 8.39, 6.55], [0.59, 2.49, 0.13], [5.31, 7.61, 5.6], [3.48, 7.66, 8.44], [7.77, 6.26, 10.54], [4.2, 1.54, 9.11], [4.93, 5.96, 0.22], [8.03, 8.96, 3.7], [1.34, 5.97, 8.5], [7.3, 0.63, 2.2], [1.08, 1.63, 7.51], [10.37, 5.26, 10.42], [5.76, 10.16, 8.1], [5.84, 0.3, 0.06], [2.03, 1.2, 4.32], [4.63, 9.06, 3.04], [2.99, 3.9, 9.68], [9.73, 7.6, 2.07], [7.27, 2.67, 6.46], [3.34, 0.79, 1.16], [1.01, 10.13, 1.58], [1.79, 10.45, 9.73], [5.8, 4.72, 8.45], [4.16, 2.39, 6.45], [2.51, 4.47, 4.25], [9.01, 3.16, 8.37], [8.79, 0.62, 7.51], [4.75, 6.16, 2.92], [6.74, 1.82, 8.75], [7.81, 6.36, 3.25], [0.39, 7.83, 9.99], [9.46, 6.38, 8.18], [6.66, 0.19, 5.23], [10.33, 10.28, 4.96], [3.15, 4.81, 7.14], [10.63, 4.87, 2.73], [2.2, 6.13, 1.04], [2.98, 8.78, 0.66], [9.21, 0.82, 10.3], [1.97, 7.49, 3.38], [0.58, 9.43, 7.47], [3.17, 3.56, 1.76], [0.59, 4.82, 6.28], [6.41, 8.41, 0.68], [4.82, 1.78, 3.55], [5.83, 3.29, 0.77], [8.55, 3.61, 1.25], [7.98, 3.15, 4.01]], "Si": [[5.56, 0.69, 9.19], [8.86, 7.61, 3.48], [8.03, 2.01, 7.76], [1.8, 5.71, 6.96], [10.61, 6.43, 9.3], [7.33, 3.88, 5.31], [2.37, 10.29, 0.58], [7.16, 7.72, 10.07]], "Zn": [[1.88, 8.6, 8.77], [4.79, 0.83, 5.3], [6.67, 8.95, 5.19], [7.63, 6.63, 7.32], [5.51, 3.13, 7.57], [7.7, 9.64, 7.95], [3.97, 4.09, 5.4], [9.71, 3.26, 3.03], [10.42, 1.05, 1.11], [9.61, 4.63, 7.24], [9.93, 8.71, 6.12], [4.0, 2.5, 0.25], [2.99, 2.51, 3.37], [7.09, 2.56, 2.04], [0.75, 0.16, 3.41], [6.11, 6.3, 4.29], [6.52, 4.75, 10.22], [9.42, 3.03, 10.27], [4.88, 4.64, 1.73], [2.86, 5.65, 2.79], [4.92, 8.47, 7.54], [7.71, 10.34, 0.43]]}}, "density": {"method": "The volume that VASP's r²SCAN+rVV10 gave after the learned potential's quench.", "known_error": "It was 4% from the measured density (root mean square) in 45 oxide glasses and dense films.", "g_per_cm3": 5.41}, "thermal_conductivity": {"method": "Calculated by the harmonic theory of Allen and Feldman, in r²SCAN+rVV10 without spin, by our plane-wave PAW DFT code. That relaxed the cell's atoms again at its volume, to 0.003 eV/Å, and found its force constants by perturbation theory, at 500 eV and Γ. They were interpolated to 4×4×4 wavevectors, with the long-ranged forces of the Born charges. A mode's diffusivity sums its couplings to the others by the heat flux, and we gave that sum's delta function a Gaussian's standard deviation of 1.1 meV, which is four spacings of the lower half of the modes. The modes have Bose–Einstein statistics, and the structure is frozen at every temperature. Anharmonicity, the long free paths of sound waves, any electrons' heat and a film's interfaces are left out.", "known_error": "It usually reads low, and it failed its check on films. For about 55 bulk oxide glasses at room temperature, it gave a median 0.8 of the measured value, and 0.65 to 1.1 for eight in ten. About a quarter of those were measured as diffusivities, which we multiplied by our own heat capacities. For 19 oxide and nitride films the median was 0.8 too, but that range was 0.5 to 1.6, and it predicted the changes between one laboratory's films no better than assuming none. In–Zn and In–Ga–Zn oxides read 0.45 to 0.75, and no oxide of Hf or Zr could be checked. Other temperatures are nearly unchecked, and the cold values can be much lower still, as Si₃N₄'s was at 100 K.", "at_300_k_w_per_m_k": 0.674, "along_x_y_and_z_at_300_k_w_per_m_k": [0.644, 0.675, 0.702], "by_temperature_w_per_m_k": {"100 K": 0.403, "150 K": 0.515, "200 K": 0.589, "250 K": 0.639, "300 K": 0.674, "400 K": 0.717, "500 K": 0.741, "600 K": 0.756}}, "dielectric_response": {"method": "Perturbation theory in r²SCAN+rVV10 by our DFT code, on a shifted 2×2×2 mesh, with the ions' part from the harmonic modes at Γ. One soft mode can dominate that part in a cell.", "known_error": "These weren't themselves checked against measurements. In 356 oxide cells both constants were a median 2% above those of a method in VASP, whose static constant erred by about 25% against measured oxides. That one was 1.6 to 1.8 times too high for five of nine films with much La or Zr, and only 0.4 to 0.6 of the four highest measured constants, those of Nb₂O₅, SrTa₂O₆, LaLuO₃ and a bismuth borate.", "electronic_dielectric_constant": 3.8, "static_dielectric_constant": 12.9, "mean_born_charges_e": {"In": 3.19, "O": -1.98, "Si": 3.26, "Zn": 2.1}}, "run_times": ["r²SCAN+rVV10 relaxation, perturbation theory with a field and Allen–Feldman sums in our DFT code (98 atoms): 490 s on 16 vCPUs (AMD EPYC)."]}